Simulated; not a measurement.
{"formula": "MgZr8", "space_group": "I4/mmm", "property": "orbital make-up of the electronic states", "method": {"name": "r²SCAN, with Löwdin's projections of the states", "program": "our DFT code", "known_error": "In our tests on 61 crystals, our DFT code and VASP agreed within 0.05 eV on a centre and 1 point on a share nine times in ten, but another choice of orbitals often changes a share by 10 to 60% of itself, and typically moves a centre by 0.1 eV, or by 0.3 for an early metal's d and 0.7 for a metal's p."}, "notes": ["Our DFT code projects the states on free atoms' orbitals, made orthogonal by Löwdin's method, and our own script averages over energy, so counts and shares are approximate.", "A shell's centre is the mean energy of the middle 80% of its filled states, over all its element's atoms, and its marks are the means around their 10% and 90% points. Its count includes its share of the bonds, so a formally empty shell has one too.", "Energies are from the Fermi level, and states are counted down to −17 eV. A shell may have gaps between its marks, so its centre is a mean and needn't be a level. Weight in a distant band can pull a mark far out, and the centre too.", "Densities of states are of both spins, and are converged to about 5%, except beside narrow peaks and in dips. Those at the Fermi level are averaged over about 0.1 eV, so beside a steep edge they take in its tail.", "The rest of the states lies in shells that aren't named, such as most elements' outer s, or in no orbital, as between the atoms. Most metals' empty p shells aren't projected on, so their neighbours' counts and shares take in part of that weight."], "structure": {"cell": {"a": 9.779, "c": 4.36}, "sites": [["Mg", "2a", 0, 0, 0], ["Zr", "8h", 0.3305, 0.3305, 0], ["Zr", "8i", 0.3352, 0, 0]], "relaxed_in": "r²SCAN", "starting_structure": "a calculated one from the Alexandria database"}, "values": {"filled_shells": {"Zr 4d": {"electrons_per_atom": 3.2, "centre_eV": -1.34, "lower_mark_eV": -2.6, "upper_mark_eV": -0.3}}, "states_at_the_fermi_level_per_eV_per_atom": 0.99, "mean_states_per_eV_per_atom_in_ranges_from_the_fermi_level": {"−1.5 to 0 eV": 1.18, "−0.3 to 0 eV": 1.21, "0 to 0.3 eV": 1.16, "0 to 1.5 eV": 1.15}, "shares_at_the_fermi_level_percent": {"Zr 4d": 82, "the rest": 18}, "states_at_the_fermi_level_per_eV_per_atom_of_its_element": {"Zr 4d": 0.91}}, "ground_state": {"method": "r²SCAN", "program": "our DFT code", "energy_above_hull_meV_per_atom": 58, "magnetic_order": "none"}, "notes_on_the_results": {"notes": ["Within 1.5 eV of the Fermi level the density of states, per eV and atom and averaged over about 0.1 eV, is highest (1.51) at +0.75 eV. Within 1.5 eV of the Fermi level it is lowest (0.83) at +1.25 eV."]}, "run_times": {"this_property": ["Our DFT code, r²SCAN single point with density of states (9 atoms, 9×9×9 k-mesh, 17×17×17 k-mesh for the density of states): 38 s on 16 vCPUs (AMD EPYC)."]}}